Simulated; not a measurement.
{"formula": "C12H12BiI3N2", "space_group": "P-1", "property": "point defect", "of": {"defect": "C vacancy", "site": ["C", "2i", 0.0975, 0.2865, 0.145]}, "method": {"name": "r²SCAN+rVV10 supercell at one k-point, searched from several starting structures in PBEsol, corrected for its size, and set against HSE06's band edges", "program": "VASP 6.6.1, with our DFT code for the band edges and the permittivity, and pydefect 0.10.1 for the correction"}, "notes": ["Only the nearest neighbours are listed, so longer bonds may be left out.", "The remaining notes are on the crystal's structure and ground state.", "Without spin–orbit coupling, the gap in r²SCAN+rVV10 of a compound of Pb, Bi or Po can be far wider than the real one, as it is in PbTe and Bi₂Te₃.", "With spin–orbit coupling a gap in r²SCAN+rVV10 is usually too narrow, so it needn't be nearer the real one than the gap without."], "caution": "Some of these results are doubtful; see the notes after them.", "structure": {"cell": {"a": 9.194, "b": 9.843, "c": 10.822, "alpha": 67.88, "beta": 71.73, "gamma": 83.58}, "sites": [["N", "2i", 0.1224, 0.142, 0.1962], ["N", "2i", 0.2683, 0.2307, 0.7271], ["H", "2i", 0.0062, 0.6812, 0.8864], ["H", "2i", 0.1146, 0.4013, 0.6969], ["H", "2i", 0.1709, 0.5054, 0.0928], ["H", "2i", 0.2626, 0.9789, 0.2807], ["H", "2i", 0.2952, 0.5885, 0.6666], ["H", "2i", 0.2907, 0.4943, 0.3553], ["H", "2i", 0.3671, 0.7502, 0.2788], ["H", "2i", 0.4233, 0.5581, 0.0999], ["H", "2i", 0.4368, 0.0747, 0.7519], ["H", "2i", 0.4221, 0.3502, 0.3933], ["H", "2i", 0.4467, 0.5871, 0.8604], ["H", "2i", 0.4511, 0.1507, 0.2663], ["C", "2i", 0.0975, 0.2865, 0.145], ["C", "2i", 0.1965, 0.3895, 0.1336], ["C", "2i", 0.23, 0.3717, 0.7035], ["C", "2i", 0.248, 0.0966, 0.2374], ["C", "2i", 0.3272, 0.3432, 0.1774], ["C", "2i", 0.3317, 0.4756, 0.686], ["C", "2i", 0.3522, 0.1928, 0.2294], ["C", "2i", 0.4105, 0.1896, 0.7332], ["C", "2i", 0.4081, 0.459, 0.3187], ["C", "2i", 0.4353, 0.4487, 0.174], ["C", "2i", 0.4802, 0.4341, 0.6925], ["C", "2i", 0.4814, 0.7128, 0.2835], ["Bi", "2i", 0.0714, 0.0459, 0.7656], ["I", "2i", 0.0173, 0.7321, 0.4686], ["I", "2i", 0.1935, 0.8338, 0.0251], ["I", "2i", 0.3007, 0.9038, 0.599]], "relaxed_in": "r²SCAN+rVV10", "starting_structure": "a measured one from the Crystallography Open Database"}, "values": {"stable_charges": null, "transition_levels": null, "formation_energy_with_fermi_level_at_valence_band_top_eV": null, "formation_energy_with_fermi_level_in_mid_gap_eV": null}, "ground_state": {"method": "r²SCAN+rVV10", "program": "our DFT code", "energy_above_hull_meV_per_atom": 170, "magnetic_order": "none"}, "notes_on_the_results": {"notes": ["Charges from +2 to −2 were calculated, in a supercell of 120 atoms whose images lie 11.6 Å apart. There, at one mean-value k-point, away from Γ, VASP relaxed twelve defect structures with PBEsol, and then, with r²SCAN+rVV10, the best at each charge that the defect held. A relaxation stops, often at its first step in the second functional, once it is predicted to gain under 4 meV more in the first or 8 meV in the second, and that gain is counted. One that runs out of steps may have up to 50 meV left. The size correction (after Kumagai and Oba) uses a static permittivity of 4.8 to 6.1 by axis. Of two sites it is on the one that is lowest at a charge of 0, by 0.56 eV in PBEsol. Its other charges were started only there, and on another site its levels may differ. Of the twelve sites that C has, only three were calculated.", "The band edges are HSE06's, by our DFT code, 3.3 eV apart. Aligned by the mean electrostatic potential, HSE06's valence-band top lies 0.32 eV below r²SCAN+rVV10's, and its conduction-band bottom 0.32 eV above r²SCAN+rVV10's, whose gap is 2.66 eV with the supercell's settings. These values leave out spin–orbit coupling, which narrows the ground state's gap by 0.41 eV. Unless it is said below, a deep level stays put while those edges move, so its depth changes by that edge's shift.", "The defect's levels aren't settled, since at a charge of +2 and −2 the whole cell rearranged. Started from the same rearrangement, the perfect supercell gains nothing that matters in PBEsol, so the rearrangement is the defect's own, and reaches too far for this cell.", "The study goes on without counting those runs of the defect, so none of the numbers below is settled. That leaves no calculated state at a charge of +2, though one there may be stable. It may lie far lower, so any formation energy below may be far too high, and any charge beyond those that were calculated is a guess. The states that are counted give no level in the gap.", "At a charge of 0, one H atom nearby moves 1.7 Å, into the empty site, and then has 1 C at 1.10 Å, while one other H atom moves 1.7 Å towards the site, and 3 atoms have between them formed 1 C–H bond of 1.10 Å and 1 C–N bond of 1.47 Å.", "Formation energy, not settled: 0.72 eV with the Fermi level in mid-gap (0.72 eV at the valence-band top and 0.72 eV at the conduction-band bottom), with a chemical potential, counted from the element at 0 K, of 0.00 eV for C, in equilibrium with elemental C, solid CH₄ from the Materials Project and solid NH₄I from the Materials Project. By these energies the crystal can't form from H₂, I₂ and N₂ at 1000 K and 1 bar (−0.71 eV for H, −1.06 eV for I and −1.03 eV for N), so, of the growths that its competing phases allow, the one that needs the least of those gases is taken, whether or not it is the best. These energies put the crystal 170 meV per atom above its competing phases of other formulas, so it is taken as level with them, which narrows the chemical potentials' range or fixes them.", "At a charge of +2 and −2 at least one starting structure didn't settle, or rearranged the whole cell, and is left out. It didn't settle on every site, so a lower one may have been missed.", "These further numbers aren't settled. Another state at a charge of −2 isn't counted, since the whole cell rearranged. A state at a charge of +2 isn't counted, since the whole cell rearranged, and some of the charge is in a band. If they are counted, then by r²SCAN+rVV10's own states, at +2, 0, −1 and −2, (0/−2) lies 0.16 eV below the conduction-band bottom, and the uncounted state at a charge of +2 misses being stable by 3.16 eV. A carrier in a wide orbital is counted from its band edge there, and moves with it from r²SCAN to HSE06. The energy of so spread a hole depends on the cell. At its one k-point, the perfect crystal's highest filled level lies 0.04 eV below the valence-band top.", "The remaining notes are on the crystal's structure and ground state.", "The ground state's band edges weren't searched for again with spin–orbit coupling, so its gap with that may be too wide."], "on_the_method": {"known_error": "This sort of defect wasn't checked systematically, but donors' levels deeper than 0.1 eV were 0.4 eV from measured ones on average, and anion vacancies' 0.6 eV; formation energies were 0.5 eV off for Schottky and Frenkel pairs, nearly all in halides, and a like calculation of neutral oxygen vacancies was 0.8 eV off."}}, "run_times": {"this_property": ["Our DFT code, r²SCAN single point, 2 runs (60 atoms): 13 s (12 k-points) and 32 s (48 k-points) on 16 vCPUs (AMD EPYC).", "Our DFT code, r²SCAN single point with band energies, 3 runs (60 atoms): from 32 s (12 k-points, bands at 38 k-points) to 37 s (12 k-points, bands at 68 k-points) on 16 vCPUs (AMD EPYC), summing to 1.7 min.", "Our DFT code, HSE06 single point with band energies (60 atoms, 8 k-points, bands at 1 k-point): 4.9 min on 32 vCPUs (AMD EPYC).", "Our DFT code, r²SCAN DFPT Γ-point phonons, permittivity and Born charges with their ground state (60 atoms, 18 k-points, further k-points of its own for the field's response): 6.1 min on 16 vCPUs (AMD EPYC).", "pydefect, finite-size charge corrections, 13 runs: 2 to 3 s each on 4 vCPUs (AMD EPYC), summing to 37 s.", "Its runs, timed or not, include those on the perfect crystal, and any on an element, but not those behind its hull of competing phases."]}}